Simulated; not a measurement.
{"formula": "Ti9SnO20", "space_group": "C2/m", "property": "band gap under pressure", "method": {"name": "r²SCAN, from cells of slightly less and more volume with the shape and atoms relaxed, at 0 K", "program": "dft", "known_error": "In our tests of r²SCAN on nine mostly stiff crystals without moments, the gap's dE/d ln V was on average 1.0 eV from the measured one and its dE/dP 7 meV per GPa, though a soft crystal's error per GPa can be many times that."}, "notes": ["The slopes leave out spin–orbit coupling, which can change them.", "The remaining notes are on the crystal's structure and ground state.", "The gap in r²SCAN is typically 20 to 30% too narrow, by our tests."], "caution": "Some of these results are doubtful; see the notes after them.", "values": {"gap_slope_with_pressure_meV_per_GPa": null, "gap_slope_with_log_volume_eV": null, "least_direct_gap_slope_with_log_volume_eV": null, "hydrostatic_bulk_modulus_GPa": 200}, "structure": {"cell": {"a": 13.591, "b": 6.521, "c": 7.188, "beta": 94.26}, "sites": [["Ti", "2a", 0, 0, 0], ["Ti", "4i", 0.2007, 0, 0.189], ["Ti", "4i", 0.2067, 0, 0.6928], ["Ti", "4i", 0.4005, 0, 0.4037], ["Ti", "4i", 0.3999, 0, 0.906], ["Sn", "2c", 0, 0, 0.5], ["O", "4g", 0, 0.3058, 0], ["O", "4i", 0.0625, 0, 0.2503], ["O", "4i", 0.139, 0, 0.9441], ["O", "4i", 0.2603, 0, 0.4545], ["O", "4i", 0.3383, 0, 0.1401], ["O", "4i", 0.4611, 0, 0.6543], ["O", "8j", 0.1054, 0.201, 0.6063], ["O", "8j", 0.1989, 0.3051, 0.1995]], "relaxed_in": "r²SCAN", "starting_structure": "a calculated one from the Materials Project"}, "ground_state": {"method": "r²SCAN", "program": "dft", "energy_above_hull_meV_per_atom": 23, "band_gap_eV": 2.27, "band_gap_with_spin_orbit_eV": 2.27, "magnetic_order": "none"}, "notes_on_the_results": {"notes": ["With 2% less and more volume (steps of 0.02 in ln V), and the shape and atoms relaxed, the pressure changes by +4.52 and −3.46 GPa, which is a bulk modulus of 200 GPa. Each 1% of volume changes a by 0.25%, b by 0.32% and c by 0.45%, and the angles too.", "The r²SCAN gap changes by +16 meV when squeezed and by +10 meV when stretched. Those make no single slope. The squeezed side alone gives a dE/d ln V of −0.78 eV and the stretched side 0.48, and neither counts as a result.", "The least direct gap is given no slope, since the cell folds the bands of a smaller one."]}, "run_times": {"this_property": ["r²SCAN relaxation in a fixed cell, 9 runs (30 atoms, 144 k-points): from 20 s (2 steps) to 62 s (7 steps) on 16 vCPUs (AMD EPYC), summing to 6.6 min.", "r²SCAN single point with band energies, 3 runs (30 atoms, 36 k-points, bands at 42 k-points): 11 to 14 s each on 16 vCPUs (AMD EPYC), summing to 38 s.", "Together these used 1.9 vCPU-hours."]}}